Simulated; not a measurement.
{"material": "amorphous Tb₀.₇Hf₀.₃O₁N₀.₄₃ on 4H-SiC", "family": "amorphous insulators on GaN and silicon carbide", "design": {"channel": "4H-SiC", "host": "Tb", "guest": "Hf", "share": 0.3, "nitrogen": 0.3}, "what": "one periodic stack of amorphous Tb₀.₇Hf₀.₃O₁N₀.₄₃ and 4H-SiC(0001), with two interfaces", "formula": "Hf12Tb28C120H24N20O48Si120", "method": "Quenched from the melt with the learned potential PET-MAD, and partly relaxed in r²SCAN (our DFT code) with the channel's inner planes held. The barriers use this stack's line-up, HSE06 edges for the channel, and dielectric-dependent PBE0 edges for the vibrating glass. The channel is two mirrored halves, whose backs are capped with hydrogen and face each other across a gap.", "check_against_measurements": {"summary": "Barriers for holes were compared with 18 photoemission values from three groups, mostly of simple oxides on GaN. A change of insulator within one group's values was 0.63 eV off, against 1.03 eV for predicting no change, but among the metal oxides alone it was hardly better than predicting no change. Barriers for electrons failed the same check (1.6 eV off, no better than no change), and oxynitrides, the interface's own dipole and the other properties are unchecked.", "properties": {"barrier for holes": {"bar": "missed, with an error in a change of 0.63 eV, where 0.5 was allowed and predicting no change gives 1.03", "least_change_taken_as_resolved": "0.65 eV"}}, "failed": {"barrier for electrons": "an error in a change of 1.63 eV, against a bar of 0.50 and 1.60 for predicting no change"}}, "known_limit": "Against 12 measured cases on GaN and SiC, ten of this method's conduction edges were within about 0.8 eV, as often high as low. MgO's was about 3 eV too low, and that of an oxide of Al and Ti 1.5 eV too high. So a change in the barrier for electrons between insulators was no better than predicting none. Where our DFT code holds a lanthanide's 4f shell in the core, it uses pslibrary's PAW files with an added f projector. That projector was set by agreement with VASP, so a repeat in VASP isn't wholly independent.", "caveats": ["The learned potential treated Tb as Y. DFT has Tb with its 4f shell in the core, so the edges leave out any 4f levels.", "By our own rule, a cell is partly crystallised if its cations' strongest Bragg peak is over half a perfect crystal's. Glassy ones have 0.15 to 0.4 of it, and some lie between.", "The hybrid's gaps of these glasses can miss those of real films by about 2 eV either way. Silica's is 9.9 eV against a measured 8.9 (Afanas'ev and Stesmans, 2000), and MgO's barriers on GaN are 2.3 eV for holes and 0.1 for electrons, against a measured 1.2 and 2.8 (Supardan and colleagues, 2019)."], "quench_ps": 13.8, "partly_crystallised": false, "strongest_bragg_peak_of_the_cations": 0.389, "barriers_ev": {"electrons": -0.258, "holes": 0.952}, "r2scan_gap_at_one_k_point_ev": 1.018, "largest_force_left_ev_angstrom": 0.097, "structure_from_learned_potential": {"lattice_angstrom": [[9.228, 5.328, 0.0], [-9.228, 5.328, 0.0], [0.0, 0.0, 47.534]], "sites_fractional": [["Si", 0.0001, 0.5047, 0.5716], ["Si", 0.1699, 0.8396, 0.5746], ["Si", 0.0072, 0.0119, 0.5775], ["Si", 0.1667, 0.3392, 0.5791], ["Si", 0.3395, 0.6668, 0.5763], ["Si", 0.3388, 0.1684, 0.5785], ["Si", 0.5027, 0.4997, 0.5775], ["Si", 0.6686, 0.8379, 0.5767], ["Si", 0.4955, 0.9943, 0.5756], ["Si", 0.6744, 0.3392, 0.579], ["Si", 0.8407, 0.6833, 0.5809], ["Si", 0.8312, 0.1668, 0.5695], ["C", 0.1706, 0.6684, 0.5634], ["C", 0.3358, 0.0027, 0.562], ["C", 0.1724, 0.1754, 0.5641], ["C", 0.3347, 0.5, 0.5636], ["C", 0.5012, 0.8333, 0.5622], ["C", 0.5062, 0.3355, 0.5642], ["C", 0.6695, 0.67, 0.5645], ["C", 0.8367, 0.0034, 0.5629], ["C", 0.6642, 0.1664, 0.5636], ["C", 0.8358, 0.5093, 0.5642], ["C", 0.0034, 0.8416, 0.5634], ["C", 0.9991, 0.3358, 0.5634], ["Si", 0.1674, 0.6671, 0.523], ["Si", 0.3334, 0.001, 0.5232], ["Si", 0.1687, 0.1686, 0.5245], ["Si", 0.3342, 0.4994, 0.524], ["Si", 0.4998, 0.8325, 0.5232], ["Si", 0.5009, 0.3338, 0.5245], ["Si", 0.6672, 0.6667, 0.5246], ["Si", 0.8339, 0.9998, 0.5229], ["Si", 0.6651, 0.1664, 0.5231], ["Si", 0.8329, 0.5024, 0.5238], ["Si", 0.0001, 0.835, 0.524], ["Si", 0.0005, 0.3336, 0.5226], ["C", 0.1667, 0.5, 0.5104], ["C", 0.3333, 0.8333, 0.5104], ["C", 0.1667, 1.0, 0.5104], ["C", 0.3333, 0.3333, 0.5104], ["C", 0.5, 0.6667, 0.5104], ["C", 0.5, 0.1667, 0.5104], ["C", 0.6667, 0.5, 0.5104], ["C", 0.8333, 0.8333, 0.5104], ["C", 0.6667, 1.0, 0.5104], ["C", 0.8333, 0.3333, 0.5104], ["C", 0.0, 0.6667, 0.5104], ["C", 0.0, 0.1667, 0.5104], ["Si", 0.1667, 0.5, 0.4706], ["Si", 0.3333, 0.8333, 0.4706], ["Si", 0.1667, 1.0, 0.4706], ["Si", 0.3333, 0.3333, 0.4706], ["Si", 0.5, 0.6667, 0.4706], ["Si", 0.5, 0.1667, 0.4706], ["Si", 0.6667, 0.5, 0.4706], ["Si", 0.8333, 0.8333, 0.4706], ["Si", 0.6667, 1.0, 0.4706], ["Si", 0.8333, 0.3333, 0.4706], ["Si", 0.0, 0.6667, 0.4706], ["Si", 0.0, 0.1667, 0.4706], ["C", 0.1667, 0.6667, 0.4573], ["C", 0.3333, 0.0, 0.4573], ["C", 0.1667, 0.1667, 0.4573], ["C", 0.3333, 0.5, 0.4573], ["C", 0.5, 0.8333, 0.4573], ["C", 0.5, 0.3333, 0.4573], ["C", 0.6667, 0.6667, 0.4573], ["C", 0.8333, 0.0, 0.4573], ["C", 0.6667, 0.1667, 0.4573], ["C", 0.8333, 0.5, 0.4573], ["C", 0.0, 0.8333, 0.4573], ["C", 0.0, 0.3333, 0.4573], ["Si", 0.1667, 0.6667, 0.4176], ["Si", 0.3333, 0.0, 0.4176], ["Si", 0.1667, 0.1667, 0.4176], ["Si", 0.3333, 0.5, 0.4176], ["Si", 0.5, 0.8333, 0.4176], ["Si", 0.5, 0.3333, 0.4176], ["Si", 0.6667, 0.6667, 0.4176], ["Si", 0.8333, 0.0, 0.4176], ["Si", 0.6667, 0.1667, 0.4176], ["Si", 0.8333, 0.5, 0.4176], ["Si", 0.0, 0.8333, 0.4176], ["Si", 0.0, 0.3333, 0.4176], ["C", 1.0, 0.5, 0.4045], ["C", 0.1667, 0.8333, 0.4045], ["C", 0.0, 0.0, 0.4045], ["C", 0.1667, 0.3333, 0.4045], ["C", 0.3333, 0.6667, 0.4045], ["C", 0.3333, 0.1667, 0.4045], ["C", 0.5, 0.5, 0.4045], ["C", 0.6667, 0.8333, 0.4045], ["C", 0.5, 1.0, 0.4045], ["C", 0.6667, 0.3333, 0.4045], ["C", 0.8333, 0.6667, 0.4045], ["C", 0.8333, 0.1667, 0.4045], ["Si", 1.0, 0.5, 0.3646], ["Si", 0.1667, 0.8333, 0.3646], ["Si", 0.0, 0.0, 0.3646], ["Si", 0.1667, 0.3333, 0.3646], ["Si", 0.3333, 0.6667, 0.3646], ["Si", 0.3333, 0.1667, 0.3646], ["Si", 0.5, 0.5, 0.3646], ["Si", 0.6667, 0.8333, 0.3646], ["Si", 0.5, 1.0, 0.3646], ["Si", 0.6667, 0.3333, 0.3646], ["Si", 0.8333, 0.6667, 0.3646], ["Si", 0.8333, 0.1667, 0.3646], ["C", 0.1667, 0.6667, 0.3514], ["C", 0.3333, 0.0, 0.3514], ["C", 0.1667, 0.1667, 0.3514], ["C", 0.3333, 0.5, 0.3514], ["C", 0.5, 0.8333, 0.3514], ["C", 0.5, 0.3333, 0.3514], ["C", 0.6667, 0.6667, 0.3514], ["C", 0.8333, 0.0, 0.3514], ["C", 0.6667, 0.1667, 0.3514], ["C", 0.8333, 0.5, 0.3514], ["C", 0.0, 0.8333, 0.3514], ["C", 0.0, 0.3333, 0.3514], ["H", 0.1667, 0.6667, 0.3289], ["H", 0.3333, 0.0, 0.3289], ["H", 0.1667, 0.1667, 0.3289], ["H", 0.3333, 0.5, 0.3289], ["H", 0.5, 0.8333, 0.3289], ["H", 0.5, 0.3333, 0.3289], ["H", 0.6667, 0.6667, 0.3289], ["H", 0.8333, 0.0, 0.3289], ["H", 0.6667, 0.1667, 0.3289], ["H", 0.8333, 0.5, 0.3289], ["H", 0.0, 0.8333, 0.3289], ["H", 0.0, 0.3333, 0.3289], ["Si", 0.9919, 0.4955, 0.0004], ["Si", 0.1636, 0.8252, 0.9999], ["Si", 0.0017, 0.0017, 0.997], ["Si", 0.1647, 0.3407, 0.9972], ["Si", 0.3436, 0.6693, 0.0005], ["Si", 0.3303, 0.1693, 0.9999], ["Si", 0.5079, 0.5077, 0.0011], ["Si", 0.6684, 0.8384, 0.9995], ["Si", 0.492, 0.9974, 0.9995], ["Si", 0.659, 0.3295, 0.0005], ["Si", 0.8325, 0.6657, 0.0003], ["Si", 0.8297, 0.166, 0.9996], ["C", 0.1661, 0.6607, 0.0125], ["C", 0.3268, 0.9986, 0.0127], ["C", 0.1644, 0.1707, 0.0118], ["C", 0.3353, 0.5, 0.0132], ["C", 0.502, 0.8375, 0.0138], ["C", 0.4973, 0.3338, 0.0136], ["C", 0.6712, 0.6729, 0.0139], ["C", 0.8363, 0.003, 0.0126], ["C", 0.6621, 0.1644, 0.0128], ["C", 0.8285, 0.4976, 0.0135], ["C", 0.0002, 0.833, 0.0122], ["C", 0.9967, 0.333, 0.0126], ["Si", 0.1665, 0.6654, 0.0527], ["Si", 0.3319, 0.9997, 0.0527], ["Si", 0.1658, 0.1675, 0.052], ["Si", 0.3333, 0.4994, 0.0527], ["Si", 0.5008, 0.8343, 0.053], ["Si", 0.4992, 0.3331, 0.0531], ["Si", 0.6677, 0.6682, 0.0532], ["Si", 0.8343, 0.0007, 0.0524], ["Si", 0.6658, 0.1659, 0.0527], ["Si", 0.8325, 0.4995, 0.0532], ["Si", 0.0001, 0.834, 0.0524], ["Si", 0.9998, 0.3331, 0.0526], ["C", 0.1667, 0.5, 0.0661], ["C", 0.3333, 0.8333, 0.0661], ["C", 0.1667, 1.0, 0.0661], ["C", 0.3333, 0.3333, 0.0661], ["C", 0.5, 0.6667, 0.0661], ["C", 0.5, 0.1667, 0.0661], ["C", 0.6667, 0.5, 0.0661], ["C", 0.8333, 0.8333, 0.0661], ["C", 0.6667, 1.0, 0.0661], ["C", 0.8333, 0.3333, 0.0661], ["C", 0.0, 0.6667, 0.0661], ["C", 0.0, 0.1667, 0.0661], ["Si", 0.1667, 0.5, 0.1059], ["Si", 0.3333, 0.8333, 0.1059], ["Si", 0.1667, 1.0, 0.1059], ["Si", 0.3333, 0.3333, 0.1059], ["Si", 0.5, 0.6667, 0.1059], ["Si", 0.5, 0.1667, 0.1059], ["Si", 0.6667, 0.5, 0.1059], ["Si", 0.8333, 0.8333, 0.1059], ["Si", 0.6667, 1.0, 0.1059], ["Si", 0.8333, 0.3333, 0.1059], ["Si", 0.0, 0.6667, 0.1059], ["Si", 0.0, 0.1667, 0.1059], ["C", 0.1667, 0.6667, 0.1192], ["C", 0.3333, 0.0, 0.1192], ["C", 0.1667, 0.1667, 0.1192], ["C", 0.3333, 0.5, 0.1192], ["C", 0.5, 0.8333, 0.1192], ["C", 0.5, 0.3333, 0.1192], ["C", 0.6667, 0.6667, 0.1192], ["C", 0.8333, 0.0, 0.1192], ["C", 0.6667, 0.1667, 0.1192], ["C", 0.8333, 0.5, 0.1192], ["C", 0.0, 0.8333, 0.1192], ["C", 0.0, 0.3333, 0.1192], ["Si", 0.1667, 0.6667, 0.1589], ["Si", 0.3333, 0.0, 0.1589], ["Si", 0.1667, 0.1667, 0.1589], ["Si", 0.3333, 0.5, 0.1589], ["Si", 0.5, 0.8333, 0.1589], ["Si", 0.5, 0.3333, 0.1589], ["Si", 0.6667, 0.6667, 0.1589], ["Si", 0.8333, 0.0, 0.1589], ["Si", 0.6667, 0.1667, 0.1589], ["Si", 0.8333, 0.5, 0.1589], ["Si", 0.0, 0.8333, 0.1589], ["Si", 0.0, 0.3333, 0.1589], ["C", 1.0, 0.5, 0.172], ["C", 0.1667, 0.8333, 0.172], ["C", 0.0, 0.0, 0.172], ["C", 0.1667, 0.3333, 0.172], ["C", 0.3333, 0.6667, 0.172], ["C", 0.3333, 0.1667, 0.172], ["C", 0.5, 0.5, 0.172], ["C", 0.6667, 0.8333, 0.172], ["C", 0.5, 1.0, 0.172], ["C", 0.6667, 0.3333, 0.172], ["C", 0.8333, 0.6667, 0.172], ["C", 0.8333, 0.1667, 0.172], ["Si", 1.0, 0.5, 0.2119], ["Si", 0.1667, 0.8333, 0.2119], ["Si", 0.0, 0.0, 0.2119], ["Si", 0.1667, 0.3333, 0.2119], ["Si", 0.3333, 0.6667, 0.2119], ["Si", 0.3333, 0.1667, 0.2119], ["Si", 0.5, 0.5, 0.2119], ["Si", 0.6667, 0.8333, 0.2119], ["Si", 0.5, 1.0, 0.2119], ["Si", 0.6667, 0.3333, 0.2119], ["Si", 0.8333, 0.6667, 0.2119], ["Si", 0.8333, 0.1667, 0.2119], ["C", 0.1667, 0.6667, 0.2251], ["C", 0.3333, 0.0, 0.2251], ["C", 0.1667, 0.1667, 0.2251], ["C", 0.3333, 0.5, 0.2251], ["C", 0.5, 0.8333, 0.2251], ["C", 0.5, 0.3333, 0.2251], ["C", 0.6667, 0.6667, 0.2251], ["C", 0.8333, 0.0, 0.2251], ["C", 0.6667, 0.1667, 0.2251], ["C", 0.8333, 0.5, 0.2251], ["C", 0.0, 0.8333, 0.2251], ["C", 0.0, 0.3333, 0.2251], ["H", 0.1667, 0.6667, 0.2477], ["H", 0.3333, 0.0, 0.2477], ["H", 0.1667, 0.1667, 0.2477], ["H", 0.3333, 0.5, 0.2477], ["H", 0.5, 0.8333, 0.2477], ["H", 0.5, 0.3333, 0.2477], ["H", 0.6667, 0.6667, 0.2477], ["H", 0.8333, 0.0, 0.2477], ["H", 0.6667, 0.1667, 0.2477], ["H", 0.8333, 0.5, 0.2477], ["H", 0.0, 0.8333, 0.2477], ["H", 0.0, 0.3333, 0.2477], ["Tb", 0.5117, 0.3711, 0.8067], ["O", 0.3649, 0.6778, 0.9666], ["O", 0.3422, 0.5074, 0.6641], ["Tb", 0.8605, 0.53, 0.6385], ["O", 0.4355, 0.7879, 0.7926], ["O", 0.673, 0.8546, 0.61], ["O", 0.2844, 0.6751, 0.7101], ["O", 0.1616, 0.8002, 0.9651], ["N", 0.0003, 0.3376, 0.6804], ["O", 0.6108, 0.3197, 0.7245], ["Tb", 0.277, 0.3657, 0.7589], ["Tb", 0.0707, 0.9124, 0.6378], ["O", 0.8272, 0.5235, 0.6836], ["N", 0.0715, 0.1245, 0.742], ["Tb", 0.5781, 0.948, 0.6963], ["O", 0.4757, 0.8233, 0.6598], ["Hf", 0.7055, 0.5144, 0.7424], ["Hf", 0.3104, 0.8057, 0.6372], ["O", 0.4839, 0.9772, 0.6097], ["N", 0.7032, 0.4315, 0.7805], ["O", 0.6139, 0.6945, 0.6839], ["O", 0.7923, 0.747, 0.745], ["Hf", 0.5959, 0.9591, 0.8174], ["O", 0.8242, 0.1696, 0.9649], ["Tb", 0.3016, 0.3057, 0.6365], ["Tb", 0.272, 0.579, 0.8153], ["N", 0.7747, 0.562, 0.904], ["O", 0.2075, 0.7212, 0.9042], ["N", 0.1096, 0.1483, 0.8414], ["Tb", 0.1976, 0.9768, 0.9395], ["N", 0.5004, 0.5174, 0.7398], ["O", 0.7437, 0.2906, 0.9151], ["Tb", 0.3269, 0.7829, 0.75], ["N", 0.0511, 0.9231, 0.8007], ["O", 0.0248, 0.8898, 0.9088], ["Tb", 0.5881, 0.7065, 0.7714], ["O", 0.0204, 0.4392, 0.8208], ["N", 0.7489, 0.9299, 0.7937], ["Tb", 0.9901, 0.2852, 0.8536], ["O", 0.2584, 0.458, 0.8532], ["Hf", 0.8005, 0.4708, 0.9407], ["O", 0.4918, 0.4945, 0.612], ["Tb", 0.5536, 0.6879, 0.6389], ["O", 0.6742, 0.8468, 0.9656], ["Tb", 0.1834, 0.6094, 0.9439], ["Tb", 0.9855, 0.1694, 0.9357], ["Hf", 0.0658, 0.2094, 0.6997], ["N", 0.3365, 0.1796, 0.7793], ["O", 0.5454, 0.8028, 0.7348], ["Tb", 0.3613, 0.3739, 0.9442], ["O", 0.5391, 0.1013, 0.8063], ["O", 0.8283, 0.8238, 0.8551], ["Hf", 0.1413, 0.4622, 0.6501], ["O", 0.9734, 0.4937, 0.9645], ["O", 0.8305, 0.6509, 0.9654], ["Tb", 0.8287, 0.8109, 0.7017], ["O", 0.0083, 0.0292, 0.611], ["O", 0.182, 0.84, 0.6084], ["N", 0.1493, 0.3571, 0.6142], ["N", 0.038, 0.8505, 0.6852], ["Tb", 0.9332, 0.4329, 0.7763], ["Hf", 0.1434, 0.0061, 0.764], ["Tb", 0.7977, 0.3214, 0.703], ["O", 0.1844, 0.5256, 0.7708], ["Tb", 0.5831, 0.3064, 0.8884], ["O", 0.3314, 0.1772, 0.9648], ["O", 0.4543, 0.0031, 0.728], ["O", 0.9162, 0.5297, 0.7363], ["O", 0.2368, 0.3873, 0.7154], ["O", 0.6428, 0.1534, 0.6766], ["Hf", 0.7073, 0.9079, 0.8728], ["O", 0.1731, 0.8665, 0.7395], ["Hf", 0.9166, 0.9714, 0.823], ["O", 0.5314, 0.5228, 0.9672], ["Hf", 0.3518, 0.8697, 0.879], ["N", 0.8605, 0.7049, 0.6162], ["O", 0.184, 0.1596, 0.6743], ["Tb", 0.5552, 0.1746, 0.7603], ["N", 0.3462, 0.1611, 0.6137], ["Tb", 0.6385, 0.0687, 0.9351], ["O", 0.4223, 0.509, 0.7981], ["O", 0.4347, 0.27, 0.8488], ["Hf", 0.2637, 0.2958, 0.8695], ["Tb", 0.9587, 0.737, 0.8783], ["O", 0.4737, 0.9948, 0.9656], ["O", 0.3987, 0.3162, 0.9028], ["Tb", 0.2548, 0.0529, 0.8259], ["Tb", 0.8085, 0.8086, 0.9374], ["O", 0.8307, 0.0236, 0.7044], ["O", 0.8001, 0.2223, 0.7524], ["N", 0.162, 0.3605, 0.9608], ["N", 0.7653, 0.979, 0.9116], ["Tb", 0.8345, 0.0374, 0.7521], ["O", 0.1025, 0.274, 0.8957], ["N", 0.0089, 0.9975, 0.9605], ["N", 0.4984, 0.8414, 0.8556], ["N", 0.1132, 0.6358, 0.6511], ["Tb", 0.5338, 0.154, 0.6375], ["Tb", 0.0581, 0.6593, 0.6991], ["O", 0.348, 0.6727, 0.6107], ["O", 0.4563, 0.0552, 0.9002], ["O", 0.2046, 0.8706, 0.8543], ["O", 0.3214, 0.9733, 0.6605], ["Tb", 0.2559, 0.0196, 0.6997], ["Hf", 0.4193, 0.587, 0.7064], ["N", 0.7035, 0.3379, 0.6136], ["O", 0.6501, 0.3293, 0.9659], ["N", 0.7916, 0.0714, 0.8447]]}, "structure_after_r2scan": {"lattice_angstrom": [[9.228, 5.328, 0.0], [-9.228, 5.328, 0.0], [0.0, 0.0, 47.534]], "sites_fractional": [["Si", 0.0002, 0.5021, 0.5696], ["Si", 0.1682, 0.8358, 0.5749], ["Si", 0.0101, 0.0109, 0.5785], ["Si", 0.1619, 0.3391, 0.5779], ["Si", 0.3392, 0.664, 0.5757], ["Si", 0.3418, 0.1653, 0.5783], ["Si", 0.4971, 0.4929, 0.5774], ["Si", 0.6679, 0.8351, 0.5774], ["Si", 0.4946, 0.9908, 0.5759], ["Si", 0.6734, 0.3346, 0.5794], ["Si", 0.8373, 0.6782, 0.5813], ["Si", 0.8308, 0.1651, 0.57], ["C", 0.1704, 0.6667, 0.5631], ["C", 0.3344, 0.9984, 0.5622], ["C", 0.173, 0.1746, 0.5645], ["C", 0.3325, 0.4976, 0.563], ["C", 0.5017, 0.8315, 0.5624], ["C", 0.5065, 0.3329, 0.5639], ["C", 0.6668, 0.6661, 0.5651], ["C", 0.838, 0.0018, 0.564], ["C", 0.6633, 0.1633, 0.5637], ["C", 0.8351, 0.5064, 0.5648], ["C", 0.0018, 0.8388, 0.5642], ["C", 0.9963, 0.3332, 0.5618], ["Si", 0.1676, 0.667, 0.5227], ["Si", 0.3332, 0.0002, 0.5234], ["Si", 0.1692, 0.1686, 0.5246], ["Si", 0.3339, 0.4991, 0.5237], ["Si", 0.5001, 0.8322, 0.5234], ["Si", 0.5012, 0.3332, 0.5244], ["Si", 0.6666, 0.6661, 0.5248], ["Si", 0.8341, 0.9996, 0.5233], ["Si", 0.6649, 0.1656, 0.5232], ["Si", 0.8327, 0.5018, 0.5237], ["Si", 0.9999, 0.8349, 0.5244], ["Si", 0.9998, 0.3329, 0.5219], ["C", 0.1667, 0.5, 0.5104], ["C", 0.3333, 0.8333, 0.5104], ["C", 0.1667, 1.0, 0.5104], ["C", 0.3333, 0.3333, 0.5104], ["C", 0.5, 0.6667, 0.5104], ["C", 0.5, 0.1667, 0.5104], ["C", 0.6667, 0.5, 0.5104], ["C", 0.8333, 0.8333, 0.5104], ["C", 0.6667, 1.0, 0.5104], ["C", 0.8333, 0.3333, 0.5104], ["C", 0.0, 0.6667, 0.5104], ["C", 0.0, 0.1667, 0.5104], ["Si", 0.1667, 0.5, 0.4706], ["Si", 0.3333, 0.8333, 0.4706], ["Si", 0.1667, 1.0, 0.4706], ["Si", 0.3333, 0.3333, 0.4706], ["Si", 0.5, 0.6667, 0.4706], ["Si", 0.5, 0.1667, 0.4706], ["Si", 0.6667, 0.5, 0.4706], ["Si", 0.8333, 0.8333, 0.4706], ["Si", 0.6667, 1.0, 0.4706], ["Si", 0.8333, 0.3333, 0.4706], ["Si", 0.0, 0.6667, 0.4706], ["Si", 0.0, 0.1667, 0.4706], ["C", 0.1667, 0.6667, 0.4573], ["C", 0.3333, 0.0, 0.4573], ["C", 0.1667, 0.1667, 0.4573], ["C", 0.3333, 0.5, 0.4573], ["C", 0.5, 0.8333, 0.4573], ["C", 0.5, 0.3333, 0.4573], ["C", 0.6667, 0.6667, 0.4573], ["C", 0.8333, 0.0, 0.4573], ["C", 0.6667, 0.1667, 0.4573], ["C", 0.8333, 0.5, 0.4573], ["C", 0.0, 0.8333, 0.4573], ["C", 0.0, 0.3333, 0.4573], ["Si", 0.1667, 0.6667, 0.4176], ["Si", 0.3333, 0.0, 0.4176], ["Si", 0.1667, 0.1667, 0.4176], ["Si", 0.3333, 0.5, 0.4176], ["Si", 0.5, 0.8333, 0.4176], ["Si", 0.5, 0.3333, 0.4176], ["Si", 0.6667, 0.6667, 0.4176], ["Si", 0.8333, 0.0, 0.4176], ["Si", 0.6667, 0.1667, 0.4176], ["Si", 0.8333, 0.5, 0.4176], ["Si", 0.0, 0.8333, 0.4176], ["Si", 0.0, 0.3333, 0.4176], ["C", 1.0, 0.5, 0.4045], ["C", 0.1667, 0.8333, 0.4045], ["C", 0.0, 0.0, 0.4045], ["C", 0.1667, 0.3333, 0.4045], ["C", 0.3333, 0.6667, 0.4045], ["C", 0.3333, 0.1667, 0.4045], ["C", 0.5, 0.5, 0.4045], ["C", 0.6667, 0.8333, 0.4045], ["C", 0.5, 1.0, 0.4045], ["C", 0.6667, 0.3333, 0.4045], ["C", 0.8333, 0.6667, 0.4045], ["C", 0.8333, 0.1667, 0.4045], ["Si", 1.0, 0.5, 0.3646], ["Si", 0.1667, 0.8333, 0.3646], ["Si", 0.0, 0.0, 0.3646], ["Si", 0.1667, 0.3333, 0.3646], ["Si", 0.3333, 0.6667, 0.3646], ["Si", 0.3333, 0.1667, 0.3646], ["Si", 0.5, 0.5, 0.3646], ["Si", 0.6667, 0.8333, 0.3646], ["Si", 0.5, 1.0, 0.3646], ["Si", 0.6667, 0.3333, 0.3646], ["Si", 0.8333, 0.6667, 0.3646], ["Si", 0.8333, 0.1667, 0.3646], ["C", 0.1667, 0.6667, 0.3514], ["C", 0.3333, 0.0, 0.3514], ["C", 0.1667, 0.1667, 0.3514], ["C", 0.3333, 0.5, 0.3514], ["C", 0.5, 0.8333, 0.3514], ["C", 0.5, 0.3333, 0.3514], ["C", 0.6667, 0.6667, 0.3514], ["C", 0.8333, 0.0, 0.3514], ["C", 0.6667, 0.1667, 0.3514], ["C", 0.8333, 0.5, 0.3514], ["C", 0.0, 0.8333, 0.3514], ["C", 0.0, 0.3333, 0.3514], ["H", 0.1667, 0.6667, 0.3289], ["H", 0.3333, 0.0, 0.3289], ["H", 0.1667, 0.1667, 0.3289], ["H", 0.3333, 0.5, 0.3289], ["H", 0.5, 0.8333, 0.3289], ["H", 0.5, 0.3333, 0.3289], ["H", 0.6667, 0.6667, 0.3289], ["H", 0.8333, 0.0, 0.3289], ["H", 0.6667, 0.1667, 0.3289], ["H", 0.8333, 0.5, 0.3289], ["H", 0.0, 0.8333, 0.3289], ["H", 0.0, 0.3333, 0.3289], ["Si", 0.9901, 0.4925, 0.0013], ["Si", 0.1624, 0.8236, 0.9996], ["Si", 0.0028, 0.0011, 0.9972], ["Si", 0.165, 0.3394, 0.998], ["Si", 0.3434, 0.6696, 0.0006], ["Si", 0.3297, 0.1688, 0.0009], ["Si", 0.5049, 0.5051, 0.0009], ["Si", 0.6678, 0.8374, 0.9995], ["Si", 0.4898, 0.9977, 0.0002], ["Si", 0.6569, 0.3276, 0.0014], ["Si", 0.8301, 0.6602, 0.0002], ["Si", 0.8282, 0.1633, 0.0005], ["C", 0.1652, 0.6595, 0.0124], ["C", 0.3247, 0.9973, 0.0132], ["C", 0.164, 0.1697, 0.0123], ["C", 0.3346, 0.5001, 0.0133], ["C", 0.5018, 0.8374, 0.0137], ["C", 0.4963, 0.3333, 0.0142], ["C", 0.6695, 0.6706, 0.0134], ["C", 0.8357, 0.0007, 0.0128], ["C", 0.661, 0.1631, 0.0133], ["C", 0.8272, 0.4949, 0.014], ["C", 0.9982, 0.8299, 0.0118], ["C", 0.9959, 0.3308, 0.0131], ["Si", 0.1664, 0.665, 0.0527], ["Si", 0.3312, 0.9993, 0.0529], ["Si", 0.1656, 0.1673, 0.0523], ["Si", 0.3333, 0.4994, 0.0528], ["Si", 0.5008, 0.8343, 0.053], ["Si", 0.4989, 0.3332, 0.0534], ["Si", 0.6675, 0.6679, 0.0529], ["Si", 0.8343, 0.0, 0.0525], ["Si", 0.6655, 0.1656, 0.053], ["Si", 0.8322, 0.499, 0.0534], ["Si", 0.9996, 0.8333, 0.0522], ["Si", 0.9997, 0.3326, 0.0528], ["C", 0.1667, 0.5, 0.0661], ["C", 0.3333, 0.8333, 0.0661], ["C", 0.1667, 1.0, 0.0661], ["C", 0.3333, 0.3333, 0.0661], ["C", 0.5, 0.6667, 0.0661], ["C", 0.5, 0.1667, 0.0661], ["C", 0.6667, 0.5, 0.0661], ["C", 0.8333, 0.8333, 0.0661], ["C", 0.6667, 1.0, 0.0661], ["C", 0.8333, 0.3333, 0.0661], ["C", 0.0, 0.6667, 0.0661], ["C", 0.0, 0.1667, 0.0661], ["Si", 0.1667, 0.5, 0.1059], ["Si", 0.3333, 0.8333, 0.1059], ["Si", 0.1667, 1.0, 0.1059], ["Si", 0.3333, 0.3333, 0.1059], ["Si", 0.5, 0.6667, 0.1059], ["Si", 0.5, 0.1667, 0.1059], ["Si", 0.6667, 0.5, 0.1059], ["Si", 0.8333, 0.8333, 0.1059], ["Si", 0.6667, 1.0, 0.1059], ["Si", 0.8333, 0.3333, 0.1059], ["Si", 0.0, 0.6667, 0.1059], ["Si", 0.0, 0.1667, 0.1059], ["C", 0.1667, 0.6667, 0.1192], ["C", 0.3333, 0.0, 0.1192], ["C", 0.1667, 0.1667, 0.1192], ["C", 0.3333, 0.5, 0.1192], ["C", 0.5, 0.8333, 0.1192], ["C", 0.5, 0.3333, 0.1192], ["C", 0.6667, 0.6667, 0.1192], ["C", 0.8333, 0.0, 0.1192], ["C", 0.6667, 0.1667, 0.1192], ["C", 0.8333, 0.5, 0.1192], ["C", 0.0, 0.8333, 0.1192], ["C", 0.0, 0.3333, 0.1192], ["Si", 0.1667, 0.6667, 0.1589], ["Si", 0.3333, 0.0, 0.1589], ["Si", 0.1667, 0.1667, 0.1589], ["Si", 0.3333, 0.5, 0.1589], ["Si", 0.5, 0.8333, 0.1589], ["Si", 0.5, 0.3333, 0.1589], ["Si", 0.6667, 0.6667, 0.1589], ["Si", 0.8333, 0.0, 0.1589], ["Si", 0.6667, 0.1667, 0.1589], ["Si", 0.8333, 0.5, 0.1589], ["Si", 0.0, 0.8333, 0.1589], ["Si", 0.0, 0.3333, 0.1589], ["C", 1.0, 0.5, 0.172], ["C", 0.1667, 0.8333, 0.172], ["C", 0.0, 0.0, 0.172], ["C", 0.1667, 0.3333, 0.172], ["C", 0.3333, 0.6667, 0.172], ["C", 0.3333, 0.1667, 0.172], ["C", 0.5, 0.5, 0.172], ["C", 0.6667, 0.8333, 0.172], ["C", 0.5, 1.0, 0.172], ["C", 0.6667, 0.3333, 0.172], ["C", 0.8333, 0.6667, 0.172], ["C", 0.8333, 0.1667, 0.172], ["Si", 1.0, 0.5, 0.2119], ["Si", 0.1667, 0.8333, 0.2119], ["Si", 0.0, 0.0, 0.2119], ["Si", 0.1667, 0.3333, 0.2119], ["Si", 0.3333, 0.6667, 0.2119], ["Si", 0.3333, 0.1667, 0.2119], ["Si", 0.5, 0.5, 0.2119], ["Si", 0.6667, 0.8333, 0.2119], ["Si", 0.5, 1.0, 0.2119], ["Si", 0.6667, 0.3333, 0.2119], ["Si", 0.8333, 0.6667, 0.2119], ["Si", 0.8333, 0.1667, 0.2119], ["C", 0.1667, 0.6667, 0.2251], ["C", 0.3333, 0.0, 0.2251], ["C", 0.1667, 0.1667, 0.2251], ["C", 0.3333, 0.5, 0.2251], ["C", 0.5, 0.8333, 0.2251], ["C", 0.5, 0.3333, 0.2251], ["C", 0.6667, 0.6667, 0.2251], ["C", 0.8333, 0.0, 0.2251], ["C", 0.6667, 0.1667, 0.2251], ["C", 0.8333, 0.5, 0.2251], ["C", 0.0, 0.8333, 0.2251], ["C", 0.0, 0.3333, 0.2251], ["H", 0.1667, 0.6667, 0.2477], ["H", 0.3333, 0.0, 0.2477], ["H", 0.1667, 0.1667, 0.2477], ["H", 0.3333, 0.5, 0.2477], ["H", 0.5, 0.8333, 0.2477], ["H", 0.5, 0.3333, 0.2477], ["H", 0.6667, 0.6667, 0.2477], ["H", 0.8333, 0.0, 0.2477], ["H", 0.6667, 0.1667, 0.2477], ["H", 0.8333, 0.5, 0.2477], ["H", 0.0, 0.8333, 0.2477], ["H", 0.0, 0.3333, 0.2477], ["Tb", 0.5013, 0.3392, 0.808], ["O", 0.3665, 0.6815, 0.9665], ["O", 0.3293, 0.4741, 0.6623], ["Tb", 0.8552, 0.5187, 0.6395], ["O", 0.4317, 0.7606, 0.795], ["O", 0.672, 0.8475, 0.6108], ["O", 0.3096, 0.6592, 0.7118], ["O", 0.1624, 0.7986, 0.9649], ["N", 0.998, 0.3179, 0.6818], ["O", 0.6012, 0.2974, 0.7258], ["Tb", 0.2713, 0.3392, 0.759], ["Tb", 0.0615, 0.8913, 0.6397], ["O", 0.8195, 0.5016, 0.6851], ["N", 0.0617, 0.0931, 0.7423], ["Tb", 0.5666, 0.9181, 0.6972], ["O", 0.4632, 0.8008, 0.6595], ["Hf", 0.7017, 0.4905, 0.744], ["Hf", 0.3046, 0.7918, 0.6369], ["O", 0.4813, 0.9693, 0.6101], ["N", 0.696, 0.4075, 0.7819], ["O", 0.6019, 0.6762, 0.684], ["O", 0.7906, 0.722, 0.7466], ["Hf", 0.5923, 0.9339, 0.8193], ["O", 0.8198, 0.1611, 0.9659], ["Tb", 0.2592, 0.2629, 0.6336], ["Tb", 0.27, 0.5492, 0.8169], ["N", 0.7653, 0.5173, 0.9025], ["O", 0.191, 0.6607, 0.9008], ["N", 0.1072, 0.1166, 0.843], ["Tb", 0.2344, 0.9837, 0.9386], ["N", 0.4968, 0.5039, 0.7394], ["O", 0.7337, 0.2519, 0.9186], ["Tb", 0.3307, 0.7613, 0.752], ["N", 0.0506, 0.8948, 0.8016], ["O", 0.0367, 0.8555, 0.9113], ["Tb", 0.5884, 0.6856, 0.7732], ["O", 0.0215, 0.4081, 0.8222], ["N", 0.7484, 0.9054, 0.796], ["Tb", 0.99, 0.2525, 0.8559], ["O", 0.2771, 0.4288, 0.8535], ["Hf", 0.7939, 0.4472, 0.9416], ["O", 0.4735, 0.4749, 0.6114], ["Tb", 0.5452, 0.6694, 0.6378], ["O", 0.6756, 0.8498, 0.9653], ["Tb", 0.1775, 0.5937, 0.9448], ["Tb", 0.9867, 0.1694, 0.9371], ["Hf", 0.0498, 0.175, 0.6997], ["N", 0.3282, 0.15, 0.7789], ["O", 0.5789, 0.8366, 0.7422], ["Tb", 0.3585, 0.3663, 0.9427], ["O", 0.5228, 0.067, 0.8077], ["O", 0.8334, 0.7958, 0.8564], ["Hf", 0.1312, 0.4433, 0.6506], ["O", 0.9689, 0.483, 0.9656], ["O", 0.8253, 0.6353, 0.9654], ["Tb", 0.8174, 0.7849, 0.703], ["O", 0.0272, 0.0338, 0.6125], ["O", 0.1745, 0.8264, 0.6088], ["N", 0.1282, 0.3513, 0.6125], ["N", 0.0295, 0.8255, 0.6875], ["Tb", 0.9277, 0.4066, 0.778], ["Hf", 0.1326, 0.9738, 0.7641], ["Tb", 0.7902, 0.2965, 0.7039], ["O", 0.1798, 0.4999, 0.7712], ["Tb", 0.5819, 0.2712, 0.8903], ["O", 0.331, 0.1789, 0.9659], ["O", 0.4369, 0.9797, 0.727], ["O", 0.907, 0.5036, 0.7378], ["O", 0.2341, 0.3464, 0.7143], ["O", 0.6312, 0.1272, 0.6781], ["Hf", 0.7063, 0.8757, 0.8735], ["O", 0.1656, 0.8313, 0.7409], ["Hf", 0.9167, 0.9416, 0.8244], ["O", 0.5233, 0.5159, 0.9669], ["Hf", 0.3397, 0.8258, 0.8799], ["N", 0.8539, 0.6953, 0.6171], ["O", 0.1618, 0.1243, 0.6728], ["Tb", 0.5454, 0.1453, 0.7605], ["N", 0.3532, 0.1542, 0.6133], ["Tb", 0.6314, 0.023, 0.9378], ["O", 0.4167, 0.4797, 0.7977], ["O", 0.4327, 0.2341, 0.8501], ["Hf", 0.2642, 0.2598, 0.8705], ["Tb", 0.9621, 0.7052, 0.8796], ["O", 0.4655, 0.9956, 0.9663], ["O", 0.3817, 0.2535, 0.9054], ["Tb", 0.2576, 0.0187, 0.826], ["Tb", 0.8299, 0.8108, 0.9391], ["O", 0.8247, 0.0005, 0.704], ["O", 0.7911, 0.2002, 0.7536], ["N", 0.1634, 0.3594, 0.9615], ["N", 0.7714, 0.956, 0.9109], ["Tb", 0.8172, 0.0091, 0.7533], ["O", 0.1108, 0.2576, 0.8967], ["N", 0.0143, 0.0008, 0.9606], ["N", 0.4964, 0.8133, 0.8569], ["N", 0.1089, 0.6203, 0.6526], ["Tb", 0.5315, 0.1443, 0.6382], ["Tb", 0.0521, 0.638, 0.7013], ["O", 0.3459, 0.6647, 0.6102], ["O", 0.4304, 0.9992, 0.9046], ["O", 0.2002, 0.8351, 0.8546], ["O", 0.3092, 0.9554, 0.6606], ["Tb", 0.251, 0.9996, 0.7007], ["Hf", 0.406, 0.5425, 0.7041], ["N", 0.7049, 0.3287, 0.6141], ["O", 0.6413, 0.3235, 0.9669], ["N", 0.7889, 0.0415, 0.8462]]}, "definitions": "The barrier for holes is the channel's valence edge less the insulator's, and that for electrons is the insulator's conduction edge less the channel's. By our own rule, the glass's valence edge passes over one filled level for every 20 anions, which in oxides usually puts it 0.2 to 0.7 eV under the highest, and with nitrogen can put it further. Its conduction edge passes over up to as many empty levels that are spread over fewer than ten atoms.", "run_times": ["r²SCAN and HSE06 on the channel's crystal in our DFT code (8 atoms): 8 s on 16 vCPUs (Intel Xeon).", "melt, quench and vibrations of the glass with PET-MAD, 6 runs (97 atoms): 1,606 to 2,038 s each on 4 vCPUs (AMD EPYC).", "r²SCAN relaxation of the glass in our DFT code, 6 runs (97 atoms): 397 to 690 s each on 16 vCPUs (AMD EPYC, Intel Xeon).", "levels of the glass in our DFT code, once with HSE06 and twice with dielectric-dependent PBE0, 6 runs (97 atoms): 275 to 906 s each on 16 vCPUs (AMD EPYC, Intel Xeon).", "melt and quench of the insulator on the channel with PET-MAD, 10 runs (276 atoms): 806 to 1,476 s each on 16 vCPUs (AMD EPYC, Intel Xeon).", "r²SCAN relaxation of the stack in our DFT code, 10 runs (372 atoms): 258 to 613 s each on 16 vCPUs (AMD EPYC, Intel Xeon)."]}